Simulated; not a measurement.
{"property": "adsorption energy", "adsorbate": "MoO2Cl2", "adsorbate_name": "dichlorodioxomolybdenum", "adsorbate_formula": "Cl2MoO2", "surface": "bare W(110)", "series": ["Adsorption of compounds of Mo on bare W(110), changing the ligands", "Adsorption of MoO2Cl2 on the close-packed faces of bare metals, changing the metal", "Adsorption of MoO2Cl2 on the metals, nitrides and oxides that meet in selective deposition, changing the surface"], "definition": "The energy of the slab with one adsorbate, less those of the relaxed clean slab and the free adsorbate, so that a negative one means binding. It has no zero-point, thermal or spin–orbit term.", "method": "Plane-wave PAW DFT, with a dipole correction and Gaussian smearing of 0.2 eV, extrapolated to none. r²SCAN+rVV10 relaxed the slabs at a cutoff of 570 eV with a Γ-centred 3×3 mesh. rev-vdW-DF2 and vdW-DF2 each relaxed the lowest structure and its references again, with no search of its own (so a looser form may be lower in it) and with the slab scaled to its own lattice, at 510 eV (570 for vdW-DF2). The free adsorbate is in a box, at Γ with 0.01 eV of smearing. The DFT code's cutoffs are the middle of a smooth edge, and its single points have its search for lower electronic states. The slab's runs have no spin, and that with the adsorbate was tested for a magnetic state.", "slab": "The slab was cut from the bulk crystal, with 4 atomic layers. The lowest 2 are held at the bulk's places. Its cell has 64 W, and one adsorbate on one side, which is 0.88 per nm².", "search": "The learned potential PET-MAD with D3 and another learned potential proposed poses from 208 starts and 72 further moves. DFT took a few steps in 12 trials, and went on to relax 6. The search was for the whole molecule, and didn't look for its reactions, whose products may lie much lower. Starts were put in contact, so a barrier may lie between the gas and a structure here.", "known_errors": "Against 16 measured energies of NH₃ and small organic molecules on Cu, Ag, Au and Pt, r²SCAN+rVV10 failed our check. It missed them by 0.22 eV on average (31% of their mean), always binding too strongly, and changes between like cases by 0.22 eV (42%). The other methods' errors in the energies were 11% in rev-vdW-DF2, 34% in vdW-DF2 and 55% in RPBE (4 cases). None of those adsorbates had Cl or Mo. Against the RPA on its own structures, on Cu, Ru, Mo and TiN, r²SCAN+rVV10 bound molecules more strongly by 0.42 eV on average (44%, in 38 cases), and atoms and radicals by 0.45 eV (12%, in 17). rev-vdW-DF2 did so by 21% and 13%. In 70 random cases, two searches that were at least as thorough as this one differed by over 0.05 eV in five (by up to 1.2 eV, or about 50%), and in a sixth only one of them found a minimum with the molecule whole. So a lower structure is missed in a few per cent or more. In 25 cases, 1.3 to 2 times the area moved the energy by 0.02 eV on average (1%), and 0.19 at most. On ten metallic faces two more held layers moved CO's and O's energies by 0.06 eV on average (2%), and by 0.13 at most.", "doubts": ["Some of these results are doubtful; see the notes after them."], "adsorption_energy_eV": {"r²SCAN+rVV10": -5.19, "rev-vdW-DF2": -4.6, "vdW-DF2": null}, "why_null": {"vdW-DF2": "It didn't keep this form in that functional. It is split into Cl2MoO (bonded to the surface's W) and O (bonded to the surface's W). Within the adsorbate 1 Mo–O bond opened."}, "agreement": "The 2 functionals agree on the sign. They span 0.59 eV, or 11% of r²SCAN+rVV10's value.", "lower_product_from_another_start": {"about": "So in r²SCAN+rVV10 the whole adsorbate is at best metastable. The barrier to this wasn't calculated and may be high, and other products may lie lower.", "binding": "It is split into ClMoO2 (bonded to the surface's W) and Cl (bonded to the surface's W). Within the adsorbate 1 Mo–Cl bond opened.", "energy_from_the_same_zero_eV": {"r²SCAN+rVV10": -5.47, "rev-vdW-DF2": -4.96, "vdW-DF2": -3.73}}, "in_r²SCAN+rVV10": {"geometry": {"about": "A bond here is a distance within 0.4 Å of the sum of two covalent radii, or 0.3 Å with H.", "binding": "Its Mo is bonded to 2 W of the surface; 1 of its O is bonded to 2 W of the surface; 1 of its O is bonded to 3 W of the surface; 1 of its Cl is bonded to 2 W of the surface.", "bonds_to_the_surface": {"adsorbate Mo (which had bonds to 2 Cl and 2 O) to surface W": {"ang": [2.36, 2.7], "bond_index_ICOBI": [1.41, 0.37]}, "adsorbate O (which had bonds to 1 Mo) to surface W": {"ang": [2.06, 2.08, 2.12, 2.16, 2.19], "bond_index_ICOBI": [0.53, 0.45, 0.43, 0.35, 0.35]}, "adsorbate Cl (which had bonds to 1 Mo) to surface W": {"ang": [2.54, 2.73], "bond_index_ICOBI": [0.34, 0.24]}}, "height_of_its_lowest_O_over_the_outermost_W_ang": 1.36, "its_most_changed_bonds_free_and_adsorbed_ang": {"Mo–O": [[1.675, 2.112], [1.675, 2.018]], "Mo–Cl": [[2.249, 2.632], [2.249, 2.303]]}, "largest_move_in_the_slab_but_for_H_ang": {"W": 0.15}, "shortest_distance_to_its_periodic_images_ang": 7.88}, "parts_of_the_energy_eV": {"straining_the_slab": 0.55, "straining_the_adsorbate": 8.2, "joining_the_two_in_those_shapes": -13.94}, "rVV10's_term_within_the_whole_eV": -0.71, "bader_charges_e": {"net_on_the_adsorbate's_atoms": -2.3, "at_its_closest_bonds_before_and_after": {"adsorbate Mo (which had bonds to 2 Cl and 2 O)": [2.46, 1.22], "adsorbate O (which had bonds to 1 Mo)": [-0.75, -1.12], "adsorbate Cl (which had bonds to 1 Mo)": [-0.48, -0.62], "surface W": [-0.06, 0.04]}}, "dipole_of_the_free_adsorbate_debye": 1.22, "work_function_clean_and_covered_eV": [4.99, 5.18], "d_band_centre_of_the_clean_site_from_the_fermi_level_eV": {"W": 0.0}, "vibrations": {"about": "Harmonic and unscaled. The slab is fixed but for atoms bonded to the adsorbate (unless 6.5 or more times as heavy as their partner), so some modes are partly the slab's. The zero-point change is with all of it fixed. The adsorbed list has only modes with over 12% of their kinetic energy on the adsorbate. Modes against the surface are rough, and those under 100 cm⁻¹ aren't listed.", "free_per_cm": [1036, 1007, 458, 440, 344, 240, 207, 177, 117], "adsorbed_per_cm": [507, 484, 436, 414, 366, 329, 285, 280, 245, 177, 163, 152, 144, 136, 136, 128, 124, 120, 118, 108, 101], "change_of_zero_point_energy_on_adsorption_eV": -0.01}, "other_relaxed_structures": [{"binding": "Its Mo is bonded to 1 W of the surface; 2 of its O are each bonded to 1 W of the surface; 1 of its Cl is bonded to 2 W of the surface; 1 of its Cl is bonded to 1 W of the surface.", "closest_bonds": ["adsorbate Mo (which had bonds to 2 Cl and 2 O) to surface W, 2.38 Å", "adsorbate O (which had bonds to 1 Mo) to surface W, 1.93 Å"], "energy_from_the_same_zero_eV": -5.17}, {"binding": "Its Mo is bonded to 1 W of the surface; 2 of its O are each bonded to 1 W of the surface; 2 of its Cl are each bonded to 2 W of the surface.", "closest_bonds": ["adsorbate Mo (which had bonds to 2 Cl and 2 O) to surface W, 2.43 Å", "adsorbate O (which had bonds to 1 Mo) to surface W, 1.95 Å"], "energy_from_the_same_zero_eV": -5.16}, {"binding": "Its Mo is bonded to 2 W of the surface; 1 of its O is bonded to 1 W of the surface; 1 of its O is bonded to 2 W of the surface; 1 of its Cl is bonded to 1 W of the surface; 1 of its Cl is bonded to 2 W of the surface.", "closest_bonds": ["adsorbate Mo (which had bonds to 2 Cl and 2 O) to surface W, 2.52 Å", "adsorbate Mo (which had bonds to 2 Cl and 2 O) to surface W, 2.55 Å"], "energy_from_the_same_zero_eV": -5.08}], "structure": {"about": "In Å, from the slab's nearest atom, with z along the outward normal.", "cell_ang": [[10.951, 0.0, 0.0], [-3.65, 10.325, 0.0], [0.0, 0.0, 28.0]], "adsorbate": ["Mo 0.85 2.76 1.87", "O -0.59 4.17 1.26", "O -0.47 1.27 1.56", "Cl 2.12 1.55 3.36", "Cl 2.18 5.01 2.21"], "nearest_atoms_of_the_slab": ["W 0.00 0.00 0.00", "W -1.87 5.15 -0.06", "W -1.01 2.51 -0.06", "W 0.92 5.15 0.00", "W 1.93 2.53 -0.21", "W 3.65 5.11 -0.09", "W -2.79 -0.04 -0.15", "W 0.00 3.84 -2.26", "W 2.73 7.71 -0.14", "W -3.70 2.54 -0.13", "W 2.76 -0.04 -0.10", "W 0.00 7.73 -0.12"]}}, "as_the_other_functionals_relaxed_it": {"rev-vdW-DF2": {"lattice_longer_by_percent": 0.3, "bond_from_its_Mo_to_W_ang": 2.38}}, "orbital_levels_from_the_vacuum_eV": {"about": "An empty level within 1.2 eV of the vacuum is left out.", "r²SCAN+rVV10": {"free_adsorbate": {"highest_filled": -8.68, "lowest_empty": -4.51}}}, "notes_on_the_results": {"doubts": ["It counts as whole, but has 2 Mo–O bonds stretched by over 18%, and so has gone part of the way to a reaction."]}, "runs_below": "They are those on the slab with its adsorbate, and any that ran out of memory. The references' had like inputs, and are left out with their warnings. The first steps were stopped after six on purpose, which the DFT code can call a failure.", "run_times": ["relaxations with a learned potential, and not DFT, 2 runs (69 atoms): 1 to 33 s each on one shared H100.", "anneals by molecular dynamics, and relaxations with a learned potential, and not DFT (69 atoms): 39 s on one shared H100.", "search for poses with the learned potential PET-MAD-S 1.6.0 and D3 (69 atoms): 505 s on 16 vCPUs (Intel Xeon).", "r²SCAN+rVV10 first steps from several poses in the DFT code, 4 runs (69 atoms): 474 to 1,256 s each on 8 vCPUs (AMD EPYC).", "r²SCAN+rVV10 relaxation, 4 runs (69 atoms): 161 to 228 s each on 8 vCPUs (AMD EPYC).", "r²SCAN+rVV10 forces at displaced structures, for vibrations, in the DFT code (69 atoms): 5,460 s on 8 vCPUs (AMD EPYC).", "r²SCAN+rVV10 single point (69 atoms): 853 s on 16 vCPUs (AMD EPYC).", "r²SCAN+rVV10 single point, 4 runs (69 atoms): 298 to 370 s each on 8 vCPUs (AMD EPYC).", "run in the DFT code that needed more memory: 329 s on 8 vCPUs (AMD EPYC).", "rev-vdW-DF2 relaxation, 2 runs (69 atoms): 178 to 255 s each on 8 vCPUs (AMD EPYC).", "rev-vdW-DF2 single point, 2 runs (69 atoms): 80 to 87 s each on 8 vCPUs (AMD EPYC).", "vdW-DF2 relaxation, 2 runs (69 atoms): 262 to 433 s each on 8 vCPUs (AMD EPYC).", "vdW-DF2 single point, 2 runs (69 atoms): 44 to 52 s each on 16 vCPUs (AMD EPYC)."]}